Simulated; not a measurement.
{"step": "CH3CH2C* → CH3CHC* + H*", "face": "Ru(10-15)", "about": "Part of a network of reactions for the thermal atomic layer deposition of Ru on itself. The slab was cut from the crystal at rev-vdW-DF2's lattice (a = 2.711, c = 4.276 Å), and is 7.2 Å thick, with its lowest 50% of atoms held. It has narrow (0001) terraces, between steps of both close-packed sorts. In rev-vdW-DF2's tests of this slab with Cl, CO and an adatom, a finer k-mesh than the energies' moved an energy of adsorption by up to 0.01 eV (0.6%), a wider cell (where the site was the same) by 0.01 eV (0.6%), and more held layers by 0.13 eV (7.0%), where the percentages are of those energies' mean size.", "method": "Plane-wave PAW DFT in our DFT code. rev-vdW-DF2 made the structures and vibrations, from starts that learned potentials proposed, and r²SCAN+rVV10, optB88-vdW and RPBE are single points on those structures. optB88-vdW is close kin to rev-vdW-DF2, so their agreement shows little, and RPBE has no dispersion, so it binds large fragments too weakly. A star marks what is adsorbed. Each fragment is alone in its cell on a clean face, where a film that grows is crowded and rough. Energies are electronic, with no zero-point energy unless they say so. The slab is Ru80, with its lowest 40 atoms held, in a cell of 1.35 nm² by 25 Å, with a dipole correction. Its k-mesh is 2×2 shifted for structures and 3×3 for energies, which are extrapolated from a Gaussian smearing of 0.2 eV. Each energy had a search for lower electronic states. rev-vdW-DF2's also tested for a magnet, and the other methods have spin only where it found one. Wavenumbers are with the slab held still, so by the reduced mass the stretch of a bond to one of its atoms is too low, by up to about half where that atom is much the lighter. Reactants and products are each at their lowest found, and apart, from runs that aren't among those timed here. Atoms count as bonded within 1.22 times the sum of their covalent radii plus 0.1 Å, and hollows of different stacking aren't told apart.", "search": "The learned potential PET-MAD began 18 scans and 40 guesses with the bonds half made, and refined the lowest, which it also tried at 24 other places. Another learned potential climbed from 32 copies of the lowest tops. DFT tried 3 of the lowest paths, and a lower one may exist. Moves between sites and conformers are taken to be faster than the step. One calculator jumped between all these structures, which is the likely cause of any warning on its trajectory's energy.", "known_errors": ["Against 15 barriers of small molecules on Ru, Rh, Ir and NiAl, derived from measurements (three are those of functionals that match molecular beams, one of them RPBE), the mean absolute error was 0.41 eV (46% of the mean size) in rev-vdW-DF2, 0.50 (55%) in r²SCAN+rVV10, 0.35 (39%) in optB88-vdW and 0.16 (18%) in RPBE. On average rev-vdW-DF2 put the 7 from the gas 0.56 eV (77%) too low, the 5 splittings on the surface 0.29 eV (31%) too low and the 3 recombinations 0.28 eV (22%) too high. In rev-vdW-DF2, 29 differences between them of over 0.2 eV (0.87 on average) were 58% off, and 86% had the right sign. So rev-vdW-DF2 missed our pass mark (0.2 eV and 25%, with differences under 50% off and 85% right in sign). RPBE met it. Trends between faces are barely tested. No measured case had a halogen, a precursor or a large ligand, or was on Mo or a silicide.", "A random 162 steps were searched again on PET-MAD alone, about three times as hard and from another seed. In rev-vdW-DF2 its top was over 0.1 eV lower (about 14% of a typical barrier) in 24, and that much higher in 11. Only 10 of the lower ones were converged saddles that lead to the products, and those were at most 0.5 eV lower.", "As a test of the program alone, VASP made r²SCAN+rVV10 single points on the same structures for 1099 steps of smaller fragments without spin. Its barriers differed from our DFT code's by a mean 0.004 eV (0.6% of their mean size), and by at most 0.03."], "outcome": "The top is a saddle that was converged on DFT's forces, with a negative curvature along its mode. DFT relaxations from its two sides gave the structures before and after it. Those could stop at 0.05 eV/Å, so either may be a shelf and no true minimum.", "top_above_the_reactants_eV": {"rev-vdW-DF2": 0.4, "r²SCAN+rVV10": 0.4, "optB88-vdW": 0.4, "RPBE": 0.29, "range": "0.11 eV, 30% of their mean size (0.00 eV without RPBE)"}, "reaction_energy_eV": {"rev-vdW-DF2": -0.46, "r²SCAN+rVV10": -0.55, "optB88-vdW": -0.35, "RPBE": -0.24, "range": "0.31 eV, 78% of their mean size (0.20 eV without RPBE)", "signs": "agree"}, "rates": {"about": "By transition-state theory, at kT/h over the highest in free energy of the top and the two sides, with no tunnelling, diffusion or count of equivalent paths. Where two fragments meet, a constant is per site, and is to be multiplied by both coverages. The adsorbate's atoms vibrate harmonically on a rigid slab, with imaginary modes and those under 50 cm⁻¹ raised to that, which understates the entropy of what is loosely bound.", "°C": [200, 300, 400], "forward": {"rev-vdW-DF2_zero_point_change_to_the_top_eV": -0.11, "rev-vdW-DF2_prefactor_over_the_top_at_300_°C_per_s": "2.0e+12", "log10_rate_constant_per_s": {"rev-vdW-DF2": [9.1, 9.7, 10.1], "r²SCAN+rVV10": [9.1, 9.7, 10.1], "optB88-vdW": [9.1, 9.7, 10.1], "RPBE": [10.3, 10.7, 11.0], "range": [1.2, 1.0, 0.9], "range_without_RPBE": [0.0, 0.0, 0.0]}}, "backward": {"rev-vdW-DF2_zero_point_change_to_the_top_eV": 0.08, "rev-vdW-DF2_prefactor_over_the_top_at_300_°C_per_s": "1.5e+13", "log10_rate_constant_per_s": {"rev-vdW-DF2": [3.2, 4.9, 6.2], "r²SCAN+rVV10": [2.2, 4.2, 5.5], "optB88-vdW": [4.3, 5.9, 7.0], "RPBE": [6.6, 7.8, 8.6], "range": [4.4, 3.6, 3.1], "range_without_RPBE": [2.1, 1.7, 1.5]}}}, "in_rev-vdW-DF2": {"apart": {"CH3CH2C*": "C to 4 Ru", "CH3CHC*": "C to 3 Ru; C to 2 Ru; C to 1 Ru; H to 1 Ru", "H*": "H to 2 Ru"}, "along_the_path": {"before": {"eV_against_the_top_on_the_structures_mesh": -0.22, "parting_C2–H3_Å": 1.18, "bonded": "C to 3 Ru; C to 1 Ru; H to 1 Ru"}, "top": {"eV_against_the_top_on_the_structures_mesh": 0.0, "parting_C2–H3_Å": 1.58, "bonded": "C to 3 Ru; C to 1 Ru; H to 1 Ru"}, "after": {"eV_against_the_top_on_the_structures_mesh": -0.58, "parting_C2–H3_Å": 2.71, "bonded": "C to 3 Ru; C to 1 Ru; H to 2 Ru"}}, "at_the_top": {"bonds_to_the_slab_Å": {"C1–Ru(s)": [2.0, 2.01, 2.05], "C2–Ru(s)": [2.29], "H3–Ru(s)": [1.69]}, "own_bonds_Å": {"C1–C2": 1.44, "C2–H4": 1.1, "C2–C5": 1.52, "C5–H6": 1.1, "C5–H7": 1.1, "C5–H8": 1.1}, "bader_charge_e": -0.53, "bader_charges_e": {"C1": -0.52, "C2": -0.04, "H3": -0.08, "H4": 0.05, "C5": 0.03, "H6": 0.01, "H7": 0.01, "H8": 0.02}, "work_function_eV": {"clean": 4.87, "with_it": 4.54}, "d_band_centre_of_the_bonded_atoms_when_clean_eV": -1.39, "largest_move_of_a_slab_atom_Å": 0.17, "wavenumbers_cm-1": "851i 88 122 191 252 290 402 483 546 584 905 977 1036 1056 1177 1299 1350 1417 1425 1791 2919 2969 2986 3011", "structure_Å": "C1 0.00 0.00 0.81; C2 -0.27 0.84 1.94; H3 -1.27 1.99 1.51; H4 -0.97 0.42 2.68; C5 0.82 1.69 2.56; H6 0.41 2.49 3.19; H7 1.45 2.14 1.78; H8 1.46 1.05 3.18; Ru(s) 1.16 0.15 -0.83; Ru(s) -1.26 1.37 -0.06; Ru(s) -0.94 -1.52 -0.08"}}, "run_times": ["a search for a fragment's poses with the learned potential PET-MAD (88 atoms): 422 s on 16 vCPUs (AMD EPYC).", "a search for a step's saddles with the learned potential PET-MAD (88 atoms): 473 s on 16 vCPUs (AMD EPYC).", "rev-vdW-DF2 search for a saddle and its ends in our DFT code, with the learned potential PET-MAD choosing the steps (88 atoms): 3,212 s on 16 vCPUs (Intel Xeon).", "rev-vdW-DF2 relaxation of a slab in our DFT code (80 atoms): 45 s on 16 vCPUs (AMD EPYC).", "rev-vdW-DF2 single point on a slab in our DFT code, with a search for lower electronic states, 3 runs (80 to 88 atoms): 31 to 490 s each on 16 vCPUs (AMD EPYC).", "r²SCAN+rVV10 single point on a slab in our DFT code, with a search for lower electronic states, 2 runs (80 to 88 atoms): 170 to 316 s each on 16 vCPUs (AMD EPYC, Intel Xeon).", "optB88-vdW single point on a slab in our DFT code, with a search for lower electronic states, 2 runs (80 to 88 atoms): 45 to 80 s each on 16 vCPUs (AMD EPYC).", "RPBE single point on a slab in our DFT code, with a search for lower electronic states, 2 runs (80 to 88 atoms): 39 to 75 s each on 16 vCPUs (AMD EPYC).", "searches for saddles and their ends with a learned potential, and not DFT (88 atoms): 24 s on one shared H100.", "rev-vdW-DF2 force constants of an adsorbate by finite differences in our DFT code, 2 runs (88 atoms): 542 to 572 s each on 16 vCPUs (AMD EPYC)."]}